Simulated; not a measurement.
{"formula": "GdBiO2Br2", "space_group": "P4mm", "property": "Mössbauer parameters", "of": {"nucleus": "155Gd"}, "method": {"name": "r²SCAN+rVV10", "program": "dft", "known_error": "In our tests its isomer shifts missed 17 measured ones by 0.02 mm/s on average, of a range of 0.7."}, "notes": ["The parameters are for atoms at rest. Velocities are for the γ ray of 86.5 keV. The coupling is eQVzz, for the ground level's tabulated quadrupole moment Q of +1270 mb (Stone, IAEA, INDC(NDS)-0833, 2021).", "The isomer shift is against a source in SmPd₃, from the density at the nucleus by a straight line that is fitted to the measured shifts of 17 sites. Thirteen of those sites are in closely related silicides, and none is in an oxide. In our tests on three metals, Vzz was 0.4 to 1.6 times the measured one.", "Spin–orbit coupling is left out, which can move the gradients at and beside Gd and Bi. In our tests it moved some heavy elements' by next to nothing, and Bi's in Bi₂Se₃ by over half.", "The gradients are those of the magnetic state, whose order, uneven filling of the orbitals or slight distortion can give a site a gradient or an asymmetry that the structure's symmetry forbids.", "The remaining notes are on the crystal's structure and ground state.", "Without spin–orbit coupling, a wide gap in r²SCAN+rVV10 of an oxide of Bi is typically within about 10% of the measured edge of absorption.", "With spin–orbit coupling a gap in r²SCAN+rVV10 is usually too narrow, so it needn't be nearer the real one than the gap without.", "r²SCAN+rVV10 can choose the wrong magnetic order, or give one to a crystal that really has none."], "caution": "The crystal's structure or ground state is in some doubt; see the notes after the results.", "structure": {"cell": {"a": 3.905, "c": 8.024}, "sites": [["Gd", "1a", 0, 0, 0], ["Bi", "1b", 0.5, 0.5, 0.3], ["O", "2c", 0.5, 0, 0.1478], ["Br", "1a", 0, 0, 0.5027], ["Br", "1b", 0.5, 0.5, 0.8128]], "relaxed_in": "r²SCAN+rVV10", "starting_structure": "a calculated one, made by putting other elements into a structure from the Materials Project or the Crystallography Open Database and relaxing it with the learned potential PET-OMat"}, "values": {"sites": {"Gd": {"isomer_shift_mm_per_s": 0.52, "quadrupole_coupling_mm_per_s": 5.67, "Vzz_1e21_V_per_m2": 12.9, "asymmetry": 0, "Vzz_axis": "along c"}}}, "ground_state": {"method": "r²SCAN+rVV10", "program": "dft", "energy_above_hull_meV_per_atom": 3, "magnetic_order": "antiferromagnetic"}, "notes_on_the_results": {"notes": ["No hyperfine field is given, since in our tests at Eu and Gd its contact part was 3 to 8 times the whole measured field.", "The remaining notes are on the crystal's structure and ground state.", "The crystal's relaxation moved far from the starting structure."]}, "run_times": {"this_property": ["r²SCAN+rVV10 single point with electric field gradients (12 atoms, 150 k-points, spin-polarised): 85 s on 4 vCPUs (Intel Xeon)."]}}